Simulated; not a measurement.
{"formula": "ScNi5", "space_group": "F-43m", "property": "plasma frequency and Fermi velocity", "method": {"name": "r²SCAN", "program": "The DFT code and BoltzTraP2 26.3.1", "known_error": "In our tests on 28 metals, its plasma frequencies missed the measured ones by 13% in the median and were mostly too high, most of all in the magnets Fe and FeSn, at 1.7 and 2.6 times the measured."}, "notes": ["BoltzTraP2 interpolated the bands from 104 irreducible k-points. The sums over the Fermi surface are at 300 K, without spin–orbit coupling. The plasma frequency is Drude's, unscreened. All electrons are taken to have one mean free path λ, which isn't calculated. Correlations that make electrons heavier are left out.", "These are the figures of the magnetic order that is given, and can change much with that order.", "The remaining notes are on the crystal's structure and ground state.", "r²SCAN can give a metal moments that are too large, or that the real one lacks, and can choose the wrong order."], "caution": "The crystal's structure or ground state is in some doubt; see the notes after the results.", "values": {"plasma_frequency_eV": 3.24, "rms_fermi_velocity_1e5_m_per_s": 2.16, "resistivity_times_mean_free_path_1e-16_ohm_m2": 12.9, "spin_polarisation_of_current_percent": 15}, "structure": {"cell": {"a": 6.636}, "sites": [["Sc", "4a", 0, 0, 0], ["Ni", "4c", 0.25, 0.25, 0.25], ["Ni", "16e", 0.6238, 0.6238, 0.6238]], "relaxed_in": "r²SCAN", "starting_structure": "a calculated one from the Alexandria database"}, "ground_state": {"method": "r²SCAN", "program": "dft", "energy_above_hull_meV_per_atom": 41, "magnetic_order": "ferromagnetic"}, "notes_on_the_results": {"notes": ["The mean plasma frequency is 2.46 eV for the majority spin and 2.11 eV for the minority spin, which add in squares. In these sums the two spins have 0.11 and 0.94 states per eV and atom, with root-mean-square velocities of 5.11 and 1.49 × 10⁵ m/s. With one relaxation time, the current's spin polarisation is 15%, in favour of the majority spin.", "The remaining notes are on the crystal's structure and ground state.", "Another structure of this formula, a measured one (COD 1523295) in space group P6/mmm, lies 28 meV per atom below the crystal."]}, "run_times": {"this_property": ["r²SCAN single point with band energies, 2 runs (6 atoms, 12×12×12 k-mesh, spin-polarised): 26 s (bands at 45 k-points) and 32 s (bands at 104 k-points) on 4 vCPUs (Intel Xeon).", "r²SCAN single point with band energies (6 atoms, 12×12×12 k-mesh, bands at 320 k-points, spin-polarised): 24 s on 16 vCPUs (AMD EPYC).", "BoltzTraP2, band interpolation and Boltzmann transport, 2 runs (6 atoms): 10 s (14 bands, 45 irreducible k-points) and 11 s (13 bands, 104 irreducible k-points) on 4 vCPUs (Intel Xeon).", "Together these used 12 vCPU-minutes."]}}